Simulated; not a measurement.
{"formula": "InTiF5", "space_group": "Immm", "property": "Seebeck coefficient against doping and temperature", "of": {"carriers": "electrons"}, "method": {"name": "Boltzmann equation at a constant relaxation time, on r²SCAN+U's bands with spin–orbit coupling", "program": "The DFT code and BoltzTraP2 26.3.1", "known_error": "In our only tests with gaps over 1 eV in r²SCAN, on three oxides and TiCoSb, whose gaps reach 2.2 eV, it fell short of all 14 measured coefficients, typically by a third."}, "notes": ["BoltzTraP2 interpolated the bands from 120 k-points that symmetry leaves distinct, and misses further points near the edges by about 1 meV.", "Each mass is that of one parabolic band with as many electrons and the same conductivity or Seebeck coefficient.", "While one sign of carrier conducts, the coefficient depends on how the relaxation time changes with energy, and not on its length. The second set of values has scattering in proportion to the density of states, which in doped crystals missed measurements by more, nearly always falling short, and sometimes had the wrong sign.", "Doping only moves the Fermi level in the static crystal's bands, which is crude at 10²¹ per cm³. Phonon drag and polarons are left out, and whether the crystal can be so doped or so heated isn't calculated.", "The remaining notes are on the crystal's structure and ground state.", "In our tests on five chlorides and bromides, the gap in r²SCAN with a U was up to 1.5 eV too narrow. We have tested no fluoride, whose gap may be several eV too narrow."], "caution": "Some of these results are doubtful; see the notes after them.", "values": {"net_doping_per_cm3": [1e+18, 1e+19, 1e+20, 1e+21], "seebeck_coefficient_microvolt_per_K": {"300 K": [-762, -564, -365, -166], "600 K": [-817, -618, -420, -222], "900 K": [-845, -650, -452, -253]}, "seebeck_coefficient_with_scattering_by_density_of_states_microvolt_per_K": {"300 K": [-779, -581, -384, -188], "600 K": [-819, -621, -422, -220], "900 K": [-827, -645, -446, -246]}, "seebeck_coefficient_by_axis_microvolt_per_K": {"a": {"300 K": [-766, -568, -370, -169], "600 K": [-819, -620, -422, -223], "900 K": [-847, -651, -452, -254]}, "b": {"300 K": [-672, -473, -273, -53], "600 K": [-729, -531, -332, -138], "900 K": [-792, -612, -416, -234]}, "c": {"300 K": [-685, -486, -289, -103], "600 K": [-790, -593, -397, -214], "900 K": [672, -665, -504, -319]}}, "conductivity_over_relaxation_time_1e18_per_ohm_m_s": {"300 K": [0.0053, 0.053, 0.53, 5.1], "600 K": [0.0048, 0.048, 0.48, 4.7], "900 K": [0.0045, 0.045, 0.45, 4.4]}, "conductivity_over_relaxation_time_by_axis_1e18_per_ohm_m_s": {"a": {"300 K": [0.015, 0.15, 1.5, 15], "600 K": [0.014, 0.14, 1.4, 14], "900 K": [0.013, 0.13, 1.3, 13]}, "b": {"300 K": [0.00074, 0.0074, 0.07, 0.43], "600 K": [0.00031, 0.0031, 0.03, 0.23], "900 K": [0.00021, 0.0021, 0.021, 0.18]}, "c": {"300 K": [5.2e-06, 5.2e-05, 0.00049, 0.0032], "600 K": [3.1e-06, 3.1e-05, 0.0003, 0.0027], "900 K": [9.7e-06, 3e-05, 0.00029, 0.0028]}}, "undoped_seebeck_coefficient_microvolt_per_K": {"900 K": 607}, "undoped_seebeck_coefficient_with_scattering_by_density_of_states_microvolt_per_K": {"900 K": 880}, "undoped_seebeck_coefficient_by_axis_microvolt_per_K": {"a": {"900 K": 447}, "b": {"900 K": 889}, "c": {"900 K": 1023}}, "undoped_conductivity_over_relaxation_time_1e18_per_ohm_m_s": {"900 K": 0.00048}, "undoped_conductivity_over_relaxation_time_by_axis_1e18_per_ohm_m_s": {"a": {"900 K": 0.001}, "b": {"900 K": 9.3e-05}, "c": {"900 K": 0.00033}}, "undoped_carriers_of_each_sign_per_cm3": {"900 K": 2.1e+16}, "fermi_level_above_the_conduction_band_bottom_eV": {"300 K": [-0.18, -0.12, -0.06, 0.01], "600 K": [-0.4, -0.28, -0.16, -0.02], "900 K": [-0.62, -0.45, -0.27, -0.07]}, "conductivity_mass_in_electron_masses": {"300 K": [5.3, 5.3, 5.3, 5.5], "600 K": [5.8, 5.8, 5.8, 6.0], "900 K": [6.3, 6.3, 6.3, 6.4]}, "seebeck_mass_in_electron_masses": {"300 K": [8.0, 8.0, 7.9, 7.1], "600 K": [6.1, 6.1, 6.1, 5.8], "900 K": [5.2, 5.2, 5.2, 5.0]}, "highest_power_factor_over_relaxation_time_1e10_W_per_m_K2_s": {"300 K": 14, "600 K": 23, "900 K": 28}, "doping_at_that_power_factor_per_cm3": {"300 K": 8e+20, "600 K": 1e+21, "900 K": 1e+21}, "seebeck_coefficient_at_that_power_factor_microvolt_per_K": {"300 K": -182, "600 K": -222, "900 K": -253}, "gap_of_these_bands_eV": 1.69}, "structure": {"cell": {"a": 3.913, "b": 7.67, "c": 8.95}, "sites": [["In", "2a", 0, 0, 0], ["Ti", "2c", 0.5, 0.5, 0], ["F", "2d", 0.5, 0, 0.5], ["F", "4h", 0, 0.2421, 0.5], ["F", "4i", 0, 0, 0.2949]], "relaxed_in": "r²SCAN+U (U = 1.4 eV on Ti)", "starting_structure": "a calculated one from the Alexandria database"}, "ground_state": {"method": "r²SCAN+U", "program": "dft", "energy_above_hull_meV_per_atom": 85, "magnetic_order": "none"}, "notes_on_the_results": {"notes": ["The electrons are so heavy that they may hop rather than move in bands, which the calculation assumes.", "The bands have a gap of 1.69 eV, against a gap of 1.69 eV without spin–orbit coupling.", "Within 0.3 eV of their bottom, the conduction bands have minima at the zone-boundary point k = (0, 0.5, 0.5) (one valley) and at the zone-boundary point k = (0, 0.5, 0.5) (one valley, 0.15 eV higher). Here k is in the reciprocal axes of the conventional cell. Valleys with a barrier of under 15 meV between them count as one.", "At 900 K and light doping, the undoped crystal's own electrons and holes shrink the second set's values, which then hang on the gap.", "The undoped values hang on the gap, and the coefficient above all on the assumption that electrons and holes have the same relaxation time. At 900 K they hold only for a perfect crystal, since a real one's defects can outnumber so few carriers. At 900 K the coefficient can be tens of μV/K off, since the sums count no state over 18 kT from the Fermi level. At 300 and 600 K the gap is too wide for the sums to give them.", "The values without an axis are for grains of all orientations side by side. It can conduct under 5% as well along b and along c as it does at best, so the coefficient there is of little use.", "The highest power factor is sought among the dopings of 10¹⁷ to 10²¹ per cm³ that give the coefficient the carriers' own sign, and leave the Fermi level within 0.5 eV of the gap. At 600 and 900 K it is still rising at one of those limits.", "The remaining notes are on the crystal's structure and ground state.", "The crystal's relaxation began in space group Imm2 with 7 atoms in the primitive cell, and ended within 0.03 Å of the higher symmetry of space group Immm."]}, "run_times": {"this_property": ["r²SCAN+U+SOC single point with band energies, 2 runs (7 atoms, 81 k-points): 11 s (bands at 101 k-points) and 12 s (bands at 59 k-points) on 16 vCPUs (AMD EPYC).", "BoltzTraP2, band interpolation and Boltzmann transport (7 atoms, 5 bands, 120 irreducible k-points): 3 s on 4 vCPUs (AMD EPYC).", "BoltzTraP2, band interpolation and search for valleys (7 atoms, 5 bands, 120 irreducible k-points): 4 s on 4 vCPUs (AMD EPYC).", "Together these used 6.6 vCPU-minutes."]}}